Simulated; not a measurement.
{"formula": "Sb4Te3", "space_group": "R-3m", "property": "band gap", "method": {"name": "HSE06, without phonons or spin–orbit coupling, but for the values that name the coupling", "program": "dft", "known_error": "In our tests HSE06 closed several narrow gaps, of up to 0.3 eV, and an optical one of 0.75 eV. A zero can also be false where the real crystal has a lower symmetry."}, "notes": ["The calculation keeps the crystal's symmetry, so it could miss a gap that needs orbitals or charges to order, or atoms to pair.", "The change that spin–orbit coupling makes to the gap is from HSE06 made self-consistent with it.", "A gap that the coupling opens usually lies between inverted bands.", "The remaining notes are on the crystal's structure and ground state.", "The ground state's two gaps alone don't show whether spin–orbit coupling has inverted the bands."], "caution": "The crystal's structure or ground state is in some doubt; see the notes after the results.", "values": {"band_gap_eV": 0.0, "band_gap_with_spin_orbit_eV": 0.12}, "structure": {"cell": {"a": 4.304, "c": 42.137}, "sites": [["Sb", "6c", 0, 0, 0.1485], ["Sb", "6c", 0, 0, 0.2868], ["Te", "3a", 0, 0, 0], ["Te", "6c", 0, 0, 0.4201]], "relaxed_in": "r²SCAN+rVV10", "starting_structure": "a calculated one from the Materials Cloud three-dimensional crystals database, as copied in the data set Massive Atomic Diversity"}, "ground_state": {"method": "r²SCAN+rVV10", "program": "dft", "energy_above_hull_meV_per_atom": 6, "band_gap_eV": 0.0, "band_gap_with_spin_orbit_eV": 0.05, "magnetic_order": "none"}, "notes_on_the_results": {"notes": ["The bands touch, cross or nearly do, so any gap is under 0.05 eV.", "The band edges aren't followed once the gap has closed, so how far the bands overlap or have crossed is unknown.", "The remaining notes are on the crystal's structure and ground state.", "The ground state's bands, in r²SCAN+rVV10, touch or overlap only slightly, and that functional can close a real gap."]}, "run_times": {"this_property": ["HSE06 single point with band energies (7 atoms, 100 k-points, bands at 8 k-points): 2.0 min on 16 vCPUs (AMD EPYC).", "HSE06+SOC single point with band energies, 6 runs (7 atoms, 100 k-points): from 3.4 min (bands at 4 k-points) to 10 min (bands at 12 k-points) on 32 vCPUs (AMD EPYC), summing to 49 min.", "Together these used 27 vCPU-hours."]}}